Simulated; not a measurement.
{"subject": "Diffusion of one Cr adatom at an A step (with a square microfacet) of Zr(0001)", "series": ["Adatoms at an A step (with a square microfacet) of Zr(0001), in which the adatom changes", "Cr adatoms at an A step (with a square microfacet) of metals' close-packed faces, in which the substrate's metal changes"], "substrate": "The cell has Zr₁₀₈ and one adatom, in 9.55 × 22.64 Å at 90°, and is 26.0 Å high. It was cut from the hcp crystal (a = 3.185 Å in PBEsol, and r²SCAN+rVV10's c/a of 1.589), with close-packed rows along x, and its lowest 54 atoms are held. The slab is the vicinal (1 0 -1 8) face, whose straight steps have no kinks and lie only four or five rows apart. The clean slab was relaxed in each semilocal method, also from one random shake, which found nothing lower by over 0.02 eV. No other reconstruction was tried, whatever the real face does.", "method": {"PBEsol": "Plane-wave PAW in the DFT code, with a cutoff of 420 eV (the middle of a smooth one), 3 × 2 k-points shifted off Γ, Gaussian smearing of 0.15 eV extrapolated to zero, and a dipole correction. Spin is collinear, with a free moment. Each site and saddle is converged to 0.03 eV/Å on DFT's own forces, and each saddle's DFT curvature along its path is negative or nearly zero, unless a doubt says otherwise. Forces had an SCF tolerance of 1e-6 eV an atom, which is looser than the default. Each energy had the default, and the program's search for lower electronic states. In a magnetic slab that search keeps the order of the slab's moments.", "r²SCAN+rVV10": "Converged in the same way at its own lattice constant (+1.5%), with a cutoff of 510 eV. PBEsol's points didn't give its barriers, so it had a search of its own, from those paths.", "RPBE": "Converged in the same way at its own lattice constant (+2.4%), with a cutoff of 420 eV. PBEsol's points didn't give its barriers, so it had a search of its own, from those paths.", "search": "The learned potential PET-OMat-S v1.0.0 and then PET-MAD-S v1.6.0, corrected to this case's 108 PBEsol points, proposed the structures. From 21 unlike places it found 8 sites and traced 6 paths between sites, and 1 exchange with one surface atom, of which DFT followed the lowest if it came within about 0.6 eV of the hops. Every energy here is DFT's, but which sites a saddle joins, and the stability of each point in other directions, rest on that corrected potential.", "left_out": "The energies have no zero-point or thermal part, and no spin–orbit coupling. The cell is neutral, and the surface has no defects but those named."}, "known_errors": ["Against 5 measured barriers along steps, r²SCAN+rVV10's median error is 35% (0.27 eV), and against 10 measured Ehrlich–Schwoebel barriers it is 0.15 eV (120% of their mean size), with 0.68 eV the worst. PBEsol's are 39% and 136%, and RPBE's 30% and 98%. Always guessing the median measured value would err by 18% and 0.05 eV (44%), so both miss our marks. It was noticed afterwards that one measured descent probably counts from a trap at the step's brink. Counted so, r²SCAN+rVV10's median error falls to 0.10 eV (85%), which still misses. Real steps have kinks, at which descent can be easier. On flat faces, mostly of metals, r²SCAN+rVV10's barriers have a median error of 26% against 87 measurements, which misses our mark of 20%.", "Against 26 measured adsorption energies of metal atoms, nearly all on metals, r²SCAN+rVV10's median error is 26% (0.53 eV; always guessing the measured median gives 15%), and it binds too strongly in 21. That misses our mark of 10%.", "A harder search from other starts, begun on another potential, was made for 7 random cases of this sort (1 slower one had not ended, and may do worse). It changed none of 27 barriers by over 0.03 eV, and 1 more had a value in only one of the searches. Rearranged structures are only met by chance, and it met one over 0.1 eV below the usual search's lowest in none of those cases.", "In 4 random cases at steps, one more layer with a finer k-mesh and more vacuum changed barriers by a mean of 0.02 eV (4% of their mean size) and at most 0.05 eV, and adsorption energies by a mean of 0.01 eV (1% or less of their mean size) and at most 0.01 eV. It changed one case's Ehrlich–Schwoebel barriers by more, from +0.09 to -0.06 eV by a hop, and from -0.07 to -0.16 by exchange. Wider terraces weren't tried. "], "meanings": "An adsorption energy is from the clean slab and the free atom, and is negative where the atom binds. The terrace's hop runs along the step, between the first and second rows behind the edge's own. A barrier for descending counts from the lowest site at the brink, or from the terrace's if the brink has none. An Ehrlich–Schwoebel barrier is the descent's saddle less that of the terrace's hop. In an exchange the adatom takes the place of an atom of the edge, and pushes it out to the step's foot. Exchange on the terrace and along the foot isn't covered, though on some (100) faces it is the terrace's easier move.", "doubts": ["Some of these results are doubtful; see the notes after them."], "energies_eV": {"barrier for hopping along the step's foot": {"PBEsol": 0.489, "r²SCAN+rVV10": 0.279, "RPBE": 0.289}, "barrier for descending by a hop": {"r²SCAN+rVV10": 1.028}, "barrier for descending by exchange": {"r²SCAN+rVV10": 0.55}, "adsorption energy at the step's foot": {"PBEsol": -3.776, "r²SCAN+rVV10": -3.299, "RPBE": -2.934}}, "not_found": ["PBEsol has no barrier for hopping on the terrace, as its search found no stable site or no path for that.", "r²SCAN+rVV10 has no barrier for hopping on the terrace, as its search found no stable site or no path for that.", "RPBE has no barrier for hopping on the terrace, as it didn't converge on the starting site."], "agreement_between_methods": ["The barrier for hopping along the step's foot spans 0.210 eV among these 3 methods, or 60% of their mean size.", "The adsorption energy at the step's foot spans 0.842 eV among these 3 methods, or 25% of their mean size.", "Of descent by a hop and descent by exchange, descent by exchange is lower in r²SCAN+rVV10, while the two lie within 0.02 eV in PBEsol and RPBE.", "They agree on the sign of each energy that more than one of them gives."], "rates_per_second": {"about": "At 25, 100, 250 and 400 °C, for crossing one copy of that saddle from the site that its barrier counts from, by transition-state theory with no tunnelling or recrossing. Every method takes PBEsol's prefactors, which treat the adatom alone, on a held slab, as a quantum harmonic oscillator. The prefactors haven't been checked against measurements, and an error of 0.1 eV in a barrier changes a rate 49-fold at 25 °C and 5.6-fold at 400 °C.", "hopping along the step's foot": {"prefactor": "8.0e12, 7.9e12, 7.8e12, 7.8e12 (from vibrations of 3.8, 4.4 and 5.3 THz at the site, and 2.7 and 4.3 THz across the saddle)", "PBEsol": "4.3e4, 2.0e6, 1.5e8, 1.7e9", "r²SCAN+rVV10": "1.5e8, 1.3e9, 1.6e10, 6.3e10", "RPBE": "1.0e8, 9.9e8, 1.3e10, 5.3e10", "fastest_over_slowest": "3.5e3, 6.9e2, 1.1e2, 37"}, "descending by a hop": {"prefactor": "1.8e12, 1.8e12, 1.8e12, 1.8e12 (from vibrations of 2.3, 2.6 and 4.1 THz at the site, and 3.1 and 4.3 THz across the saddle)", "PBEsol": "1.3e6, 2.2e7, 5.7e8, 3.5e9", "r²SCAN+rVV10": "7.7e-6, 2.4e-2, 2.3e2, 3.7e4", "RPBE": "1.0e3, 7.5e4, 9.9e6, 1.5e8", "fastest_over_slowest": "1.7e11, 9.3e8, 2.5e6, 9.4e4"}, "descending by exchange": {"prefactor": "1.8e12, 1.8e12, 1.8e12, 1.8e12 (from vibrations of 2.3, 2.6 and 4.1 THz at the site, and 3.1 and 4.3 THz across the saddle)", "PBEsol": "1.3e6, 2.2e7, 5.7e8, 3.5e9", "r²SCAN+rVV10": "9.3e2, 6.9e4, 9.2e6, 1.4e8", "RPBE": "1.0e3, 7.5e4, 9.9e6, 1.5e8", "fastest_over_slowest": "1.4e3, 3.3e2, 62, 25"}}, "sites_and_saddles_in_PBEsol": {"site at the brink": {"nearest_neighbours_A": "1 Zr at 2.58, 1 Zr at 2.70, 1 Zr at 2.71", "distance_beyond_the_edge's_row_A": -1.57, "height_over_the_edge's_row_A": 1.93, "most_displaced_atom_of_the_slab": "Zr, by 0.14 Å", "adatom's_Hirshfeld_moment_muB": 3.45, "cell's_moment_muB": 2.46, "change_in_the_work_function_eV": -0.05, "atoms_around_the_adatom_A": "Cr 0.00 0.00 0.00; Zr -0.01 2.03 -1.59; Zr 1.57 -0.62 -2.11; Zr -1.60 -0.62 -2.10; Zr 3.13 1.86 -1.44; Zr -3.16 1.86 -1.45; Zr -0.01 -3.32 -2.56"}, "saddle of the descent by a hop": {"nearest_neighbours_A": "1 Zr at 2.27, 1 Zr at 2.50, 1 Zr at 2.71", "distance_beyond_the_edge's_row_A": -0.87, "height_over_the_edge's_row_A": 1.31, "most_displaced_atom_of_the_slab": "Zr, by 0.72 Å", "adatom's_Hirshfeld_moment_muB": 1.08, "cell's_moment_muB": 0.5, "change_in_the_work_function_eV": -0.04, "adatom's_rough_share_of_the_motion_along_the_path": 0.72, "atoms_around_the_adatom_A": "Cr 0.00 0.00 0.00; Zr 0.80 1.86 -1.04; Zr -0.95 -1.48 -1.79; Zr -2.27 1.16 -0.91; Zr 2.03 -1.06 -1.53; Zr -0.60 0.93 -3.56"}, "site at the step's foot": {"nearest_neighbours_A": "2 Zr at 2.44, 2 Zr at 2.48", "distance_beyond_the_edge's_row_A": 1.98, "height_over_the_edge's_row_A": -0.58, "most_displaced_atom_of_the_slab": "Zr, by 0.19 Å", "adatom's_Hirshfeld_moment_muB": 0.0, "change_in_the_work_function_eV": 0.03, "atoms_around_the_adatom_A": "Cr 0.00 0.00 0.00; Zr 1.62 0.49 -1.76; Zr -1.62 0.49 -1.76; Zr 1.57 -1.91 0.23; Zr -1.57 -1.91 0.23; Zr 0.00 -2.11 -2.30; Zr 0.00 3.09 -1.11"}, "saddle along the step's foot": {"nearest_neighbours_A": "1 Zr at 2.54, 2 Zr at 2.89", "distance_beyond_the_edge's_row_A": 3.4, "height_over_the_edge's_row_A": -0.42, "most_displaced_atom_of_the_slab": "Zr, by 0.25 Å", "adatom's_Hirshfeld_moment_muB": 3.68, "cell's_moment_muB": 2.65, "change_in_the_work_function_eV": -0.02, "adatom's_rough_share_of_the_motion_along_the_path": 0.73, "atoms_around_the_adatom_A": "Cr 0.00 0.00 0.00; Zr 0.00 -0.89 -2.38; Zr 1.57 1.81 -1.62; Zr -1.57 1.81 -1.62; Zr 0.00 -3.17 -0.41; Zr 3.11 -0.93 -2.07; Zr -3.11 -0.93 -2.07"}}, "clean_surface": {"work_function_eV": {"PBEsol": 3.89, "r²SCAN+rVV10": 3.81, "RPBE": 3.64}, "largest_Hirshfeld_moment_of_an_atom_muB": {"PBEsol": 0.0, "r²SCAN+rVV10": 1.02, "RPBE": 0.37}}, "free_atom": {"moment_muB": {"PBEsol": 6.0, "r²SCAN+rVV10": 6.0, "RPBE": 6.0}}, "notes_on_the_results": {"doubts": ["The search in RPBE ended with a site or path that DFT hadn't converged and that might change a barrier.", "The methods give the adatom unlike spins at its lowest site, with 0.0 μB in PBEsol, 4.1 μB in r²SCAN+rVV10 and 3.8 μB in RPBE.", "The clean slab is magnetic in r²SCAN+rVV10 (up to 1.02 μB on an atom) and RPBE (up to 0.37 μB on an atom), but not in PBEsol. That magnetism may be an error of the functional, which its values then carry."]}, "run_times": ["r²SCAN+rVV10 relaxation of a bulk metal in the DFT code (2 atoms): 15 s on 8 vCPUs (AMD EPYC).", "r²SCAN+rVV10 relaxation of a clean slab (108 atoms): 445 s on one H100.", "PBEsol relaxation of a bulk metal in the DFT code (2 atoms): 10 s on 8 vCPUs (AMD EPYC).", "PBEsol relaxation of a clean slab, 2 runs (108 atoms): 20 to 35 s each on one H100.", "search for sites and paths on the learned potential PET-OMat-S v1.0.0 (109 atoms): 7,166 s on 8 vCPUs (AMD EPYC).", "PBEsol single points that steer the search in the DFT code, 21 runs (109 atoms): 22 to 34 s each on one H100.", "search for sites and paths on the learned potential PET-MAD-S v1.6.0, corrected to the DFT points so far, 3 runs (109 atoms): 1,595 to 1,901 s each on 16 vCPUs (AMD EPYC).", "search for sites and paths on the learned potential PET-MAD-S v1.6.0, corrected to the DFT points so far, 15 runs (109 atoms): 190 to 2,522 s each on 8 vCPUs (AMD EPYC, Intel Xeon).", "PBEsol points that settle a minimum, and its search for lower states, in the DFT code, 2 runs (109 atoms): 86 to 120 s each on one H100.", "PBEsol points that settle a saddle, and its search for lower states, in the DFT code, 7 runs (109 atoms): 78 to 158 s each on one H100.", "PBEsol single point of a clean slab, with the search for lower states, in the DFT code (108 atoms): 33 s on one H100.", "PBEsol states of a free atom in the DFT code (1 atoms): 10 s on 8 vCPUs (AMD EPYC).", "PBEsol single points for the adatom's vibrations in the DFT code, 4 runs (109 atoms): 26 to 75 s each on one H100.", "r²SCAN+rVV10 single point of a clean slab, with the search for lower states, in the DFT code (108 atoms): 83 s on one H100.", "r²SCAN+rVV10 states of a free atom in the DFT code (1 atoms): 31 s on 8 vCPUs (AMD EPYC).", "r²SCAN+rVV10 points that settle a minimum, and its search for lower states, in the DFT code, 4 runs (109 atoms): 246 to 496 s each on one H100.", "r²SCAN+rVV10 points that settle a saddle, and its search for lower states, in the DFT code, 3 runs (109 atoms): 190 to 627 s each on one H100.", "r²SCAN+rVV10 single points that steer the search in the DFT code, 7 runs (109 atoms): 59 to 146 s each on one H100.", "RPBE relaxation of a bulk metal in the DFT code (2 atoms): 9 s on 8 vCPUs (AMD EPYC).", "RPBE relaxation of a clean slab, 2 runs (108 atoms): 68 to 99 s each on one H100.", "RPBE single point of a clean slab, with the search for lower states, in the DFT code (108 atoms): 57 s on one H100.", "RPBE states of a free atom in the DFT code (1 atoms): 10 s on 8 vCPUs (AMD EPYC).", "RPBE points that settle a minimum, and its search for lower states, in the DFT code, 8 runs (109 atoms): 119 to 226 s each on one H100.", "RPBE points that settle a saddle, and its search for lower states, in the DFT code, 13 runs (109 atoms): 86 to 327 s each on one H100.", "RPBE single points that steer the search in the DFT code, 13 runs (109 atoms): 39 to 134 s each on one H100."]}